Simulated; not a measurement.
{"formula": "KPrF4", "space_group": "Pnma", "property": "phonon spectrum", "method": {"name": "harmonic phonons by finite displacements in r²SCAN", "program": "Our DFT code for the forces and phonopy 4.13 for the interpolation, with our own scripts for the force constants and sums", "known_error": "In our tests of r²SCAN on insulators without moments, the highest optical frequency at Γ, without any longitudinal shift, was typically 1.3% from the measured one (91 crystals) and the entropy at 298 K 1.2% (62), with nine in ten within about 6 and 4%, but one soft polar mode was 30% too low."}, "notes": ["The force constants are from frozen waves at 8 distinct wavevectors, on a superlattice that is at least 7 Å across.", "The LO–TO splitting is from Born charges and ε∞ found by perturbation theory in our DFT code with r²SCAN.", "The optical frequencies at Γ are without the shift of the longitudinal modes.", "On a superlattice under 10 Å across the displacements may be off by 5% or more, since it has few of the long waves on which they rest.", "The sums over the modes are given whether or not the crystal survives to each temperature, and leave out anharmonicity and thermal expansion.", "The sums also lack the part of the 4f electrons that are held in the core.", "An instability between the calculated wavevectors could be missed, as could a weak one to a uniform strain.", "The Debye temperature is that of a Debye spectrum with the same mean frequency, and can lie far from the usual one, which rests on the sound waves.", "The dispersion's lines are in the reciprocal axes of the conventional cell, and run from Γ up to the wave that doubles the primitive cell. A point with * is interpolated, which is least sure for the lowest branches, and can make a real mode imaginary. At ζ = 0 the longitudinal modes have their shift for that direction. On a superlattice under 10 Å across, a low mode with * can be off by half or more, as one was in our test of HfVGe.", "Wavevectors q are in the reciprocal axes of the conventional cell.", "Our tests of these vibrations against measurement had no crystal with a partly filled 4f shell in the core.", "The remaining notes are on the crystal's structure and ground state.", "Pr is calculated as trivalent, with its 4f electrons held in the core, so their moment and levels are left out. Its PAW file is pslibrary's, regenerated with an added f projector that was set by agreement with VASP.", "Pr's filled 4f level can really lie above the anions' bands, and narrow the gap greatly.", "The gap in r²SCAN is usually too narrow, unless a real 4f level lies inside it."], "caution": "The crystal's structure or ground state is in some doubt; see the notes after the results.", "values": {"has_imaginary_modes": false, "highest_frequency_cm-1": 428, "optical_frequencies_at_gamma_cm-1": [38, 42, 64, 67, 82, 83, 85, 86, 100, 103, 110, 112, 114, 140, 146, 151, 155, 174, 174, 177, 180, 183, 190, 194, 195, 198, 202, 202, 214, 214, 216, 217, 221, 228, 231, 239, 240, 242, 242, 243, 254, 258, 259, 272, 283, 284, 290, 294, 295, 298, 298, 299, 301, 305, 308, 312, 312, 321, 321, 323, 328, 336, 343, 347, 399, 412, 414, 417, 420], "highest_longitudinal_frequency_at_gamma_cm-1": 428, "frequencies_at_zone_boundary_cm-1": {"q = (0, 0, 1/2)": [24, 24, 27, 27, 43, 43, 74, 74, 86, 86, 92, 92, 107, 107, 117, 117, 140, 140, 158, 158, 171, 171, 181, 181, 185, 185, 196, 196, 202, 202, 207, 207, 214, 214, 223, 223, 230, 230, 241, 241, 242, 242, 251, 251, 258, 258, 277, 277, 290, 290, 294, 294, 299, 299, 301, 301, 306, 306, 318, 318, 321, 321, 333, 333, 344, 344, 403, 403, 417, 417, 424, 424], "q = (1/2, 0, 0)": [60, 60, 65, 65, 66, 66, 66, 66, 90, 90, 92, 92, 104, 104, 122, 122, 123, 123, 134, 134, 161, 161, 175, 175, 183, 183, 190, 190, 197, 197, 200, 200, 213, 213, 231, 231, 231, 231, 236, 236, 240, 240, 267, 267, 268, 268, 281, 281, 288, 288, 293, 293, 298, 298, 299, 299, 317, 317, 323, 323, 332, 332, 338, 338, 359, 359, 366, 366, 419, 419, 425, 425], "q = (1/2, 0, 1/2)": [61, 61, 65, 65, 65, 65, 66, 66, 90, 90, 92, 92, 109, 109, 112, 112, 131, 131, 134, 134, 158, 158, 176, 176, 183, 183, 193, 193, 197, 197, 200, 200, 214, 214, 231, 231, 232, 232, 235, 235, 239, 239, 265, 265, 268, 268, 281, 281, 286, 286, 293, 293, 299, 299, 304, 304, 314, 314, 323, 323, 332, 332, 336, 336, 361, 361, 364, 364, 419, 419, 425, 425], "q = (0, 1/2, 0)": [90, 90, 106, 106, 114, 114, 117, 117, 121, 121, 128, 128, 136, 136, 142, 142, 155, 155, 165, 165, 165, 165, 171, 171, 178, 178, 178, 178, 187, 187, 191, 191, 202, 202, 205, 205, 223, 223, 231, 231, 254, 254, 256, 256, 264, 264, 268, 268, 276, 276, 282, 282, 294, 294, 309, 309, 317, 317, 321, 321, 329, 329, 334, 334, 341, 341, 345, 345, 402, 402, 406, 406], "q = (0, 1/2, 1/2)": [95, 95, 102, 102, 110, 110, 118, 118, 121, 121, 128, 128, 134, 134, 144, 144, 155, 155, 164, 164, 167, 167, 171, 171, 173, 173, 181, 181, 187, 187, 192, 192, 202, 202, 204, 204, 223, 223, 232, 232, 255, 255, 256, 256, 264, 264, 267, 267, 276, 276, 282, 282, 296, 296, 310, 310, 315, 315, 320, 320, 330, 330, 335, 335, 341, 341, 346, 346, 402, 402, 406, 406], "q = (1/2, 1/2, 1/2)": [95, 95, 95, 95, 110, 110, 110, 110, 122, 122, 122, 122, 139, 139, 139, 139, 148, 148, 148, 148, 171, 171, 171, 171, 179, 179, 179, 179, 190, 190, 190, 190, 211, 211, 211, 211, 228, 228, 228, 228, 253, 253, 253, 253, 264, 264, 264, 264, 291, 291, 291, 291, 300, 300, 300, 300, 316, 316, 316, 316, 330, 330, 330, 330, 340, 340, 340, 340, 405, 405, 405, 405], "q = (1/2, 1/2, 0)": [98, 98, 98, 98, 103, 103, 103, 103, 125, 125, 125, 125, 140, 140, 140, 140, 146, 146, 146, 146, 171, 171, 171, 171, 179, 179, 179, 179, 190, 190, 190, 190, 211, 211, 211, 211, 228, 228, 228, 228, 253, 253, 253, 253, 264, 264, 264, 264, 292, 292, 292, 292, 299, 299, 299, 299, 316, 316, 316, 316, 330, 330, 330, 330, 339, 339, 339, 339, 405, 405, 405, 405]}, "dispersion_cm-1": {"(ζ, 0, 0)": {"ζ = 0": [0, 0, 0, 38, 42, 64, 67, 82, 83, 85, 86, 100, 103, 110, 113, 114, 140, 146, 152, 155, 174, 174, 180, 182, 183, 190, 194, 195, 198, 202, 202, 214, 214, 216, 217, 221, 228, 231, 239, 242, 242, 243, 255, 257, 259, 272, 283, 284, 288, 290, 294, 295, 298, 299, 299, 301, 305, 308, 312, 321, 321, 323, 328, 336, 343, 347, 399, 411, 414, 417, 420, 422], "ζ = 1/4*": [34, 37, 51, 53, 56, 61, 65, 82, 85, 86, 95, 98, 103, 104, 105, 117, 126, 142, 149, 153, 161, 168, 173, 176, 188, 190, 194, 196, 198, 199, 200, 202, 213, 213, 222, 228, 233, 233, 236, 236, 240, 242, 258, 264, 264, 271, 281, 285, 287, 291, 293, 294, 294, 299, 299, 300, 309, 317, 322, 322, 326, 326, 329, 341, 343, 350, 384, 397, 415, 416, 422, 425], "ζ = 1/2": [60, 60, 65, 65, 66, 66, 66, 66, 90, 90, 92, 92, 104, 104, 122, 122, 123, 123, 134, 134, 161, 161, 175, 175, 183, 183, 190, 190, 197, 197, 200, 200, 213, 213, 231, 231, 231, 231, 236, 236, 240, 240, 267, 267, 268, 268, 281, 281, 288, 288, 293, 293, 298, 298, 299, 299, 317, 317, 323, 323, 332, 332, 338, 338, 359, 359, 366, 366, 419, 419, 425, 425]}, "(0, ζ, 0)": {"ζ = 0": [0, 0, 0, 38, 42, 64, 67, 82, 85, 86, 86, 100, 103, 110, 112, 114, 140, 146, 151, 155, 174, 174, 177, 180, 183, 190, 194, 195, 198, 202, 204, 214, 216, 217, 221, 228, 231, 239, 240, 240, 242, 243, 255, 257, 259, 272, 275, 283, 284, 290, 294, 298, 298, 299, 301, 305, 308, 312, 312, 321, 321, 323, 328, 336, 343, 347, 399, 412, 414, 414, 417, 420], "ζ = 1/4*": [53, 62, 66, 75, 83, 91, 104, 106, 107, 113, 113, 127, 134, 135, 137, 142, 146, 154, 154, 159, 163, 169, 171, 172, 173, 180, 184, 186, 189, 194, 194, 198, 213, 213, 219, 219, 226, 229, 243, 245, 247, 247, 249, 251, 260, 266, 275, 276, 279, 282, 283, 284, 284, 303, 307, 307, 311, 311, 312, 322, 331, 337, 339, 343, 343, 353, 371, 373, 403, 404, 410, 412], "ζ = 1/2": [90, 90, 106, 106, 114, 114, 117, 117, 121, 121, 128, 128, 136, 136, 142, 142, 155, 155, 165, 165, 165, 165, 171, 171, 178, 178, 178, 178, 187, 187, 191, 191, 202, 202, 205, 205, 223, 223, 231, 231, 254, 254, 256, 256, 264, 264, 268, 268, 276, 276, 282, 282, 294, 294, 309, 309, 317, 317, 321, 321, 329, 329, 334, 334, 341, 341, 345, 345, 402, 402, 406, 406]}, "(0, 0, ζ)": {"ζ = 0": [0, 0, 0, 38, 43, 64, 67, 82, 83, 85, 86, 100, 103, 110, 112, 114, 140, 151, 153, 155, 174, 174, 177, 182, 183, 190, 195, 198, 199, 202, 202, 214, 214, 216, 217, 228, 230, 231, 240, 242, 242, 243, 244, 255, 257, 259, 272, 283, 284, 294, 295, 295, 298, 298, 299, 305, 307, 308, 312, 321, 321, 323, 327, 336, 343, 347, 399, 412, 414, 417, 420, 428], "ζ = 1/4*": [12, 14, 22, 33, 38, 59, 68, 81, 86, 86, 86, 98, 104, 109, 115, 116, 138, 148, 155, 157, 172, 173, 179, 182, 184, 188, 196, 197, 202, 202, 202, 212, 214, 214, 220, 227, 228, 231, 240, 242, 242, 242, 247, 254, 258, 258, 273, 281, 285, 294, 294, 295, 299, 299, 299, 304, 305, 307, 314, 321, 321, 321, 329, 336, 343, 346, 400, 408, 416, 417, 421, 427], "ζ = 1/2": [24, 24, 27, 27, 43, 43, 74, 74, 86, 86, 92, 92, 107, 107, 117, 117, 140, 140, 158, 158, 171, 171, 181, 181, 185, 185, 196, 196, 202, 202, 207, 207, 214, 214, 223, 223, 230, 230, 241, 241, 242, 242, 251, 251, 258, 258, 277, 277, 290, 290, 294, 294, 299, 299, 301, 301, 306, 306, 318, 318, 321, 321, 333, 333, 344, 344, 403, 403, 417, 417, 424, 424]}}, "density_of_states": {"bin_width_cm-1": 25, "percent_of_modes": [0, 1, 3, 6, 8, 7, 8, 10, 7, 8, 7, 10, 7, 8, 2, 1, 6]}, "mean_frequency_cm-1": 226, "mean_frequency_by_element_cm-1": {"K": 143, "Pr": 154, "F": 265}, "debye_temperature_of_the_mean_frequency_K": 433, "widest_gap_cm-1": 0, "zero_point_energy_meV_per_atom": 42.0, "vibrational_free_energy_meV_per_atom": {"50 K": 42, "100 K": 39, "200 K": 26, "298 K": 3, "600 K": -110, "1000 K": -317}, "vibrational_entropy_J_per_K_mol_atoms": {"50 K": 1.9, "100 K": 7.3, "200 K": 18.4, "298 K": 26.9, "600 K": 43.3, "1000 K": 55.8}, "isochoric_heat_capacity_J_per_K_mol_atoms": {"50 K": 4.3, "100 K": 11.9, "200 K": 19.7, "298 K": 22.3, "600 K": 24.2, "1000 K": 24.7}, "isochoric_specific_heat_at_298_K_J_per_g_K": 0.523, "mean_on_site_force_constant_N_per_m": {"K": 53, "Pr": 258, "F": 86}, "rms_displacement_along_one_axis_at_298_K_Å": {"K": 0.117, "Pr": 0.076, "F": 0.104}, "rms_displacement_along_one_axis_at_0_K_Å": {"K": 0.058, "Pr": 0.032, "F": 0.062}, "rms_displacement_by_axis_at_298_K_Å": {"K": {"a": 0.104, "b": 0.137, "c": 0.109}, "Pr": {"a": 0.076, "b": 0.067, "c": 0.083}, "F": {"a": 0.105, "b": 0.1, "c": 0.105}}}, "structure": {"cell": {"a": 6.257, "b": 3.78, "c": 15.594}, "sites": [["K", "4c", 0.2213, 0.25, 0.203], ["Pr", "4c", 0.2517, 0.25, 0.9386], ["F", "4c", 0.0053, 0.25, 0.0593], ["F", "4c", 0.0886, 0.25, 0.8045], ["F", "4c", 0.1014, 0.25, 0.3646], ["F", "4c", 0.1373, 0.25, 0.5365]], "relaxed_in": "r²SCAN", "starting_structure": "a measured one from the Crystallography Open Database"}, "ground_state": {"method": "r²SCAN", "program": "our DFT code", "energy_above_hull_meV_per_atom": 0, "magnetic_order_without_4f_moments": "none"}, "notes_on_the_results": {"notes": ["The zone's boundary is listed only where a wave doubles the cell. The softest mode there has 58% of its kinetic energy on Pr, 29% on F and 12% on K, and moves the atoms mostly along b.", "The spectrum has no gap wider than 6 cm⁻¹.", "The remaining notes are on the crystal's structure and ground state.", "Learned potentials relaxed some other structures of this formula and put them higher, and DFT didn't calculate them, so one may still be lower."]}, "run_times": {"this_property": ["Our DFT code, r²SCAN single point (24 atoms, 48 k-points): 22 s on 4 vCPUs (AMD EPYC).", "Our DFT code, r²SCAN single point, 98 runs: from 10 s (24 atoms, 48 k-points) to 38 s (48 atoms, 24 k-points) on 16 vCPUs (AMD EPYC), summing to 36 min.", "Our DFT code, r²SCAN DFPT permittivity and Born charges with their ground state (24 atoms, 24 k-points): 2.1 min on 16 vCPUs (AMD EPYC).", "phonopy, phonon spectrum and thermal properties from given force constants (24 atoms): 5 s on 4 vCPUs (AMD EPYC).", "phonopy, phonon density of states from given force constants (24 atoms): 3 s on 4 vCPUs (AMD EPYC).", "phonopy, phonon dispersion from given force constants (24 atoms): 3 s on 4 vCPUs (AMD EPYC).", "Together these used 10 vCPU-hours."]}}